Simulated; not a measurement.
{"material": "amorphous SiO₂/largely crystalline HfO₂ with an oxide layer of 50% La and 50% Lu", "family": "dipole layers between amorphous silica and largely crystalline hafnia", "design": {"dopant": "La", "codopant": "Lu", "share": 50}, "added_cations_1e14_per_cm2": {"La": 3.63, "Lu": 3.63}, "method": "Learned potentials made this structure. NEP89 quenched the two films, and PET-MAD relaxed them, and then, with every mass set to 25 u, melted the middle of the stack at 5000 K, held it at 3200 K for 4.5 ps, cooled it to 1400 K in 9 ps and then to 100 K, and relaxed it. r²SCAN at 500 eV (PAW, Γ point, dipole correction) then relaxed it for up to 12 steps, towards 0.12 eV/Å. Atoms tagged 0 stayed where the potentials put them, and those tagged 2 moved as one body. The undoped stacks' and crystalline oxides' values were calculated beforehand in the DFT code, with the same PAW files. A threshold shift is the vacuum step of a blank, which is the same stack with a layer of HfO₂, less this stack's.", "check_against_measurements": "This method missed its check: for six elements, differences between mean shifts were 0.32 V off, where 0.25 was allowed and predicting no change gives 0.44. That supports a large change's direction, and not its size. The other quantities are unchecked. No measured shift was compared for Lu.", "limits": "There is no silicon channel, gate metal or fixed charge, and the layer was put at the interface by hand. The potentials have no explicit long-range electrostatics. PET-MAD's energies favour large dipoles more than r²SCAN's do, so it probably exaggerates differences between layers. The slab's free faces can set its gap. The melt's height is fixed by an assumed volume for each oxide, which the added thickness mostly repeats.", "note": "This is one small glass. Its step scatters from glass to glass by 0.6 to 1.2 V, depending on the layer, so only the mean of many is a prediction. A state's shares are as the DFT code divides it among the atoms, and another division would give other shares.", "zero_of_the_shifts": "The blank only adds HfO₂ to HfO₂, which should shift nothing, yet its vacuum step lies 0.26 ± 0.05 V from that of the stack with no layer, for an unknown cause. So the zero of these shifts is unsure by about that much, and those from the blank were mostly more negative than the measured ones.", "threshold_shift_of_all_cells_V": {"mean": -0.413, "standard_error": 0.068, "cells": 128, "mean_from_the_stack_with_no_layer": -0.148}, "r2SCAN": {"vacuum_step_hafnia_less_silica_eV": -1.119, "slab_gap_eV": 4.271, "highest_filled_state_shares": {"O": 0.93, "Si": 0.0, "Hf": 0.03, "Lu": 0.03, "La": 0.0}, "lowest_empty_state_shares": {"O": 0.43, "Si": 0.0, "Hf": 0.5, "Lu": 0.0, "La": 0.07}, "threshold_shift_V": -0.498, "largest_force_left_eV_per_angstrom": 0.09, "dopants": {"La": {"effective_coordination_number": 5.51, "oxygen_bond_angstrom": 2.432, "share_of_its_oxygens_on_Si": 0.36, "share_of_its_oxygens_on_Hf": 0.73}, "Lu": {"effective_coordination_number": 4.96, "oxygen_bond_angstrom": 2.188, "share_of_its_oxygens_on_Si": 0.3, "share_of_its_oxygens_on_Hf": 0.8}}, "Si_O_Si_bridges": 41, "oxygens_on_one_Si": 13, "O_O_bonds": 0}, "structure_from_the_learned_potentials": {"cell_angstrom": [10.5, 10.5, 29.0], "elements": "O O O O Si O Si O O O O O Si O O Si Si Si O Si Si O O O Si O Si O O Si O O O Si O O O O O Si Si O O Si O O O O O Si Si O O O O O O Si Si O Si O O O Si Si O O Si O O Si O O Hf Hf O O O O O O O O O Hf Hf O Hf O Hf Hf Hf Hf O O Hf O Hf O O O O O O O O Hf Hf O Hf Hf Hf O O O Hf O O O O O O Hf O Hf O O O O O O Hf Hf O O O Hf O O O O Hf Hf O O O O Lu Lu O O O Lu O La O La O La O O La Lu", "tags": "10110000110111101011100100001110110111110001000101110100000011100101001011211212112221121211122221221211121222221122222121121111121221211112221211111111111111111111", "positions_angstrom": [[3.267, 8.787, 9.827], [8.443, 6.073, 7.69], [4.366, 4.464, 14.715], [5.472, 10.176, 11.829], [9.724, 2.888, 8.171], [2.887, 0.908, 7.876], [4.263, 3.494, 6.844], [10.034, 6.24, 5.68], [0.692, 9.062, 10.046], [4.262, 3.974, 12.0], [4.219, 4.968, 6.177], [8.618, 7.921, 12.278], [3.67, 1.731, 9.034], [5.106, 6.908, 10.263], [0.236, 6.172, 12.094], [7.697, 0.242, 5.701], [2.881, 3.122, 11.607], [8.454, 5.959, 6.057], [2.3, 2.48, 12.925], [1.716, 5.703, 11.722], [4.181, 5.075, 13.225], [3.634, 6.554, 8.039], [2.22, 6.694, 5.874], [8.857, 10.355, 14.643], [1.938, 1.7, 6.789], [7.77, 4.581, 5.467], [6.352, 8.117, 5.961], [4.83, 7.526, 5.816], [7.5, 4.083, 9.369], [5.926, 0.384, 10.483], [6.951, 1.184, 15.804], [3.028, 2.708, 6.088], [8.918, 8.785, 8.805], [8.649, 5.23, 9.063], [8.655, 2.882, 6.984], [9.103, 2.023, 9.42], [5.097, 6.413, 13.222], [2.579, 5.601, 13.095], [4.924, 0.782, 9.288], [7.923, 2.771, 10.282], [7.491, 9.409, 8.344], [9.236, 10.458, 5.258], [0.541, 7.594, 7.775], [1.997, 8.631, 10.891], [6.641, 9.567, 5.229], [3.904, 3.24, 8.436], [10.012, 4.357, 8.806], [6.777, 1.74, 10.668], [6.643, 8.289, 7.544], [3.763, 7.227, 9.532], [8.225, 3.833, 13.212], [2.999, 1.984, 10.473], [7.672, 0.173, 7.335], [8.391, 5.469, 13.058], [0.144, 10.117, 7.542], [0.609, 8.67, 5.374], [5.844, 3.1, 6.673], [0.024, 8.908, 8.623], [0.727, 7.261, 6.174], [7.322, 1.73, 5.149], [9.136, 6.462, 11.955], [1.842, 4.275, 10.999], [2.319, 6.864, 10.657], [1.306, 0.767, 5.617], [0.179, 10.134, 5.912], [4.534, 10.116, 16.746], [0.671, 2.4, 7.59], [8.733, 6.141, 10.391], [3.73, 6.478, 6.441], [7.495, 7.1, 5.415], [6.824, 9.695, 9.781], [7.357, 3.101, 6.055], [5.16, 5.528, 20.178], [0.59, 5.163, 15.434], [7.546, 7.133, 23.423], [0.094, 7.027, 19.601], [5.216, 9.234, 15.548], [8.694, 1.884, 23.851], [9.627, 1.303, 17.346], [9.02, 3.635, 22.038], [9.533, 3.205, 13.957], [7.56, 4.033, 19.333], [3.444, 5.38, 23.848], [1.046, 3.631, 21.845], [1.007, 8.883, 23.804], [9.269, 10.208, 18.739], [1.757, 1.158, 16.73], [8.695, 8.882, 23.851], [8.978, 2.917, 18.532], [6.295, 3.636, 21.838], [7.381, 9.62, 15.794], [5.688, 3.7, 19.439], [1.34, 3.424, 19.754], [7.546, 3.634, 23.424], [3.45, 8.887, 23.847], [6.254, 8.885, 23.792], [4.886, 8.886, 22.318], [8.526, 3.572, 16.649], [10.138, 8.884, 22.329], [3.449, 1.884, 23.847], [0.468, 6.644, 17.646], [3.765, 3.634, 22.03], [3.918, 1.081, 16.335], [0.297, 3.867, 18.111], [0.042, 5.207, 20.308], [3.77, 7.134, 22.038], [5.802, 10.317, 17.746], [4.885, 1.886, 22.317], [7.549, 0.132, 23.424], [1.005, 1.885, 23.806], [10.137, 1.885, 22.33], [2.299, 3.632, 23.428], [6.177, 0.08, 19.687], [10.244, 2.106, 20.117], [9.018, 7.137, 22.033], [6.249, 5.384, 23.795], [2.299, 7.134, 23.428], [6.296, 7.132, 21.836], [1.048, 7.136, 21.844], [7.852, 1.158, 19.194], [3.769, 0.136, 22.031], [2.21, 3.138, 16.234], [7.564, 9.104, 19.77], [2.304, 0.133, 23.429], [1.972, 7.876, 19.208], [6.917, 7.226, 19.667], [0.219, 8.05, 15.432], [2.146, 1.767, 18.782], [5.085, 1.828, 20.136], [1.002, 5.388, 23.796], [5.33, 3.746, 17.525], [8.692, 5.386, 23.847], [4.883, 5.383, 22.32], [1.749, 4.945, 17.03], [6.253, 1.886, 23.791], [4.821, 8.955, 20.194], [0.813, 9.984, 17.952], [8.82, 1.935, 15.486], [5.753, 7.085, 18.075], [9.022, 0.134, 22.038], [1.048, 0.133, 21.848], [6.297, 0.133, 21.838], [1.617, 8.352, 16.912], [10.133, 5.387, 22.323], [8.43, 3.33, 11.69], [10.22, 8.989, 20.183], [0.475, 1.451, 15.133], [7.034, 3.34, 14.157], [3.777, 6.795, 19.009], [5.384, 2.754, 15.707], [7.324, 7.63, 15.274], [8.645, 6.746, 18.941], [3.012, 6.651, 16.834], [0.441, 9.706, 14.154], [2.64, 4.856, 18.98], [2.356, 10.119, 19.834], [3.437, 9.291, 17.622], [5.218, 6.76, 15.71], [8.566, 9.143, 17.281], [6.296, 8.04, 11.914], [1.978, 9.909, 15.596], [1.766, 9.023, 12.391], [9.189, 6.349, 16.129], [1.124, 3.366, 14.36]]}, "structure_after_r2SCAN": {"cell_angstrom": [10.5, 10.5, 29.0], "elements": "O O O O Si O Si O O O O O Si O O Si Si Si O Si Si O O O Si O Si O O Si O O O Si O O O O O Si Si O O Si O O O O O Si Si O O O O O O Si Si O Si O O O Si Si O O Si O O Si O O Hf Hf O O O O O O O O O Hf Hf O Hf O Hf Hf Hf Hf O O Hf O Hf O O O O O O O O Hf Hf O Hf Hf Hf O O O Hf O O O O O O Hf O Hf O O O O O O Hf Hf O O O Hf O O O O Hf Hf O O O O Lu Lu O O O Lu O La O La O La O O La Lu", "tags": "10110000110111101011100100001110110111110001000101110100000011100101001011211212112221121211122221221211121222221122222121121111121221211112221211111111111111111111", "positions_angstrom": [[3.372, 8.84, 9.686], [8.443, 6.073, 7.69], [4.536, 4.335, 14.553], [5.471, 10.236, 11.809], [9.724, 2.888, 8.171], [2.887, 0.908, 7.876], [4.263, 3.494, 6.844], [10.034, 6.24, 5.68], [0.765, 9.061, 10.015], [4.41, 4.005, 11.816], [4.219, 4.968, 6.177], [8.644, 7.845, 12.292], [3.693, 1.726, 9.007], [5.226, 6.976, 10.203], [0.468, 6.416, 11.986], [7.697, 0.242, 5.701], [3.017, 3.156, 11.524], [8.454, 5.959, 6.057], [2.606, 2.445, 12.865], [1.902, 5.789, 11.678], [4.396, 5.048, 13.099], [3.634, 6.554, 8.039], [2.22, 6.694, 5.874], [9.34, 10.028, 14.616], [1.938, 1.7, 6.789], [7.77, 4.581, 5.467], [6.352, 8.117, 5.961], [4.83, 7.526, 5.816], [7.51, 4.117, 9.395], [5.941, 0.428, 10.469], [7.373, 0.969, 15.494], [3.028, 2.708, 6.088], [8.921, 8.782, 8.813], [8.672, 5.245, 9.077], [8.655, 2.882, 6.984], [9.095, 2.03, 9.414], [5.46, 6.27, 13.137], [2.888, 5.768, 12.954], [4.972, 0.814, 9.241], [7.939, 2.798, 10.294], [7.491, 9.409, 8.344], [9.236, 10.458, 5.258], [0.541, 7.594, 7.775], [2.136, 8.654, 10.759], [6.641, 9.567, 5.229], [3.904, 3.24, 8.436], [10.012, 4.357, 8.806], [6.778, 1.786, 10.681], [6.643, 8.289, 7.544], [3.875, 7.268, 9.48], [8.506, 3.772, 13.238], [2.988, 1.988, 10.416], [7.672, 0.173, 7.335], [8.954, 5.354, 13.137], [0.144, 10.117, 7.542], [0.609, 8.67, 5.374], [5.844, 3.1, 6.673], [0.024, 8.908, 8.623], [0.727, 7.261, 6.174], [7.322, 1.73, 5.149], [9.328, 6.458, 11.963], [1.91, 4.307, 11.048], [2.472, 6.893, 10.532], [1.306, 0.767, 5.617], [0.179, 10.134, 5.912], [5.143, 9.795, 16.542], [0.671, 2.4, 7.59], [8.857, 6.109, 10.422], [3.73, 6.478, 6.441], [7.495, 7.1, 5.415], [6.851, 9.742, 9.778], [7.357, 3.101, 6.055], [5.776, 5.177, 19.997], [1.151, 4.88, 15.326], [8.177, 6.771, 23.236], [0.762, 6.674, 19.446], [5.748, 8.86, 15.351], [9.325, 1.521, 23.664], [10.043, 0.946, 17.257], [9.651, 3.272, 21.851], [9.732, 2.869, 13.866], [8.076, 3.676, 19.126], [4.074, 5.018, 23.662], [1.677, 3.268, 21.658], [1.638, 8.52, 23.617], [9.855, 9.856, 18.626], [2.418, 0.839, 16.575], [9.326, 8.519, 23.664], [9.578, 2.596, 18.411], [6.925, 3.273, 21.652], [7.879, 9.258, 15.734], [6.208, 3.369, 19.194], [1.968, 3.104, 19.558], [8.177, 3.271, 23.238], [4.08, 8.525, 23.66], [6.884, 8.522, 23.605], [5.516, 8.523, 22.131], [9.111, 3.245, 16.552], [10.768, 8.522, 22.142], [4.08, 1.522, 23.66], [1.152, 6.317, 17.513], [4.396, 3.271, 21.843], [4.532, 0.766, 16.148], [0.926, 3.518, 17.924], [0.649, 4.837, 20.119], [4.401, 6.772, 21.851], [6.483, 9.955, 17.489], [5.516, 1.523, 22.131], [8.18, -0.23, 23.237], [1.636, 1.523, 23.619], [10.768, 1.522, 22.143], [2.93, 3.27, 23.241], [6.78, -0.275, 19.499], [10.894, 1.744, 19.939], [9.649, 6.774, 21.846], [6.88, 5.022, 23.608], [2.93, 6.771, 23.242], [6.927, 6.77, 21.65], [1.679, 6.774, 21.657], [8.434, 0.809, 19.133], [4.4, -0.226, 21.844], [2.777, 2.802, 16.04], [8.162, 8.742, 19.629], [2.934, -0.229, 23.243], [2.614, 7.584, 19.048], [7.573, 6.851, 19.506], [0.805, 7.769, 15.348], [2.806, 1.452, 18.587], [5.675, 1.47, 19.92], [1.632, 5.026, 23.609], [5.833, 3.545, 17.27], [9.322, 5.024, 23.661], [5.514, 5.021, 22.133], [2.411, 4.65, 16.839], [6.884, 1.524, 23.604], [5.42, 8.587, 20.0], [1.394, 9.703, 17.776], [9.28, 1.549, 15.444], [6.422, 6.752, 17.92], [9.653, -0.229, 21.852], [1.678, -0.23, 21.662], [6.928, -0.23, 21.651], [2.253, 8.06, 16.761], [10.764, 5.024, 22.137], [8.5, 3.327, 11.688], [10.843, 8.618, 20.015], [0.948, 1.094, 15.077], [7.206, 3.62, 14.153], [4.434, 6.525, 18.855], [5.755, 2.543, 15.438], [7.912, 7.311, 15.231], [9.307, 6.397, 18.767], [3.668, 6.384, 16.695], [0.927, 9.482, 14.117], [3.268, 4.539, 18.808], [2.964, 9.822, 19.662], [4.037, 9.077, 17.489], [5.894, 6.246, 15.582], [9.148, 8.793, 17.173], [6.365, 8.102, 11.903], [2.6, 9.609, 15.434], [2.047, 9.027, 12.27], [9.773, 6.112, 16.093], [1.378, 3.039, 14.335]]}, "run_times": ["melt and quench of 2 cells with the learned potential PET-MAD, 64 runs (164 atoms): 2,017 to 5,329 s each on 4 vCPUs (AMD EPYC, Intel Xeon).", "r²SCAN relaxation, 128 runs (164 atoms): 129 to 757 s each on 16 vCPUs (AMD EPYC, Intel Xeon).", "HSE06 single point, 4 runs (164 atoms): 446 to 732 s each on 16 vCPUs (AMD EPYC, Intel Xeon)."]}